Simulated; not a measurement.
{"formula": "Li2UO4", "space_group": "Pnma", "property": "phonon spectrum", "method": {"name": "harmonic phonons by finite displacements in r²SCAN", "program": "The DFT code for the forces and phonopy 4.13 for the interpolation, with our own scripts for the force constants and sums", "known_error": "In our tests of r²SCAN on insulators without moments, the highest optical frequency at Γ, without any longitudinal shift, was typically 1.3% from the measured one (91 crystals) and the entropy at 298 K 1.2% (62), with nine in ten within about 6 and 4%, but one soft polar mode was 30% too low."}, "notes": ["The force constants are from frozen waves at 9 distinct wavevectors, on a superlattice that is at least 15 Å across.", "The LO–TO splitting is from Born charges and ε∞ found by perturbation theory with r²SCAN.", "The optical frequencies at Γ are without the shift of the longitudinal modes.", "The sums over the modes are given whether or not the crystal survives to each temperature, and leave out anharmonicity and thermal expansion.", "An instability between the calculated wavevectors could be missed, as could a weak one to a uniform strain.", "The Debye temperature is that of a Debye spectrum with the same mean frequency, and can lie far from the usual one, which rests on the sound waves.", "The dispersion's lines are in the reciprocal axes of the conventional cell, and run from Γ up to the wave that doubles the primitive cell. A point with * is interpolated, which is least sure for the lowest branches, and can make a real mode imaginary. At ζ = 0 the longitudinal modes have their shift for that direction.", "Wavevectors q are in the reciprocal axes of the conventional cell.", "The vibrations are calculated without spin–orbit coupling, which can shift them with such heavy atoms.", "The remaining notes are on the crystal's structure and ground state.", "Where empty 5f levels set the gap, that in r²SCAN can be far narrower than a hybrid functional's, and we haven't tested it against measurement.", "With spin–orbit coupling a gap in r²SCAN is usually too narrow, so it needn't be nearer the real one than the gap without."], "structure": {"cell": {"a": 10.513, "b": 6.061, "c": 5.11}, "sites": [["Li", "4a", 0, 0, 0], ["Li", "4c", 0.0746, 0.25, 0.4566], ["U", "4c", 0.262, 0.25, 0.0114], ["O", "4c", 0.1033, 0.25, 0.8212], ["O", "4c", 0.413, 0.25, 0.2201], ["O", "8d", 0.1636, 0.0142, 0.2653]], "relaxed_in": "r²SCAN", "starting_structure": "a measured one from the Crystallography Open Database"}, "values": {"has_imaginary_modes": false, "highest_frequency_cm-1": 818, "optical_frequencies_at_gamma_cm-1": [47, 53, 82, 97, 110, 110, 113, 137, 141, 141, 144, 145, 162, 165, 175, 182, 183, 187, 195, 203, 206, 209, 228, 229, 229, 233, 242, 244, 264, 271, 271, 276, 284, 295, 299, 300, 320, 324, 326, 332, 348, 349, 358, 362, 362, 364, 373, 383, 383, 385, 385, 388, 390, 400, 409, 418, 427, 428, 431, 432, 436, 459, 466, 472, 474, 477, 477, 527, 540, 543, 547, 557, 601, 658, 701, 704, 712, 753, 759, 761, 780], "highest_longitudinal_frequency_at_gamma_cm-1": 818, "frequencies_at_zone_boundary_cm-1": {"q = (1/2, 0, 0)": [30, 30, 35, 35, 75, 75, 89, 89, 110, 110, 144, 144, 145, 145, 154, 154, 172, 172, 174, 174, 194, 194, 218, 218, 224, 224, 227, 227, 241, 241, 258, 258, 270, 270, 274, 274, 297, 297, 311, 311, 329, 329, 338, 338, 351, 351, 367, 367, 371, 371, 381, 381, 386, 386, 399, 399, 408, 408, 428, 428, 431, 431, 435, 435, 461, 461, 473, 473, 525, 525, 532, 532, 546, 546, 563, 563, 693, 693, 725, 725, 757, 757, 805, 805], "q = (0, 1/2, 0)": [65, 65, 82, 82, 94, 94, 99, 99, 107, 107, 118, 118, 143, 143, 150, 150, 190, 190, 199, 199, 200, 200, 212, 212, 226, 226, 232, 232, 252, 252, 259, 259, 263, 263, 281, 281, 301, 301, 307, 307, 343, 343, 345, 345, 357, 357, 357, 357, 361, 361, 378, 378, 385, 385, 391, 391, 400, 400, 405, 405, 430, 430, 440, 440, 464, 464, 473, 473, 516, 516, 545, 545, 545, 545, 638, 638, 681, 681, 736, 736, 745, 745, 757, 757], "q = (0, 0, 1/2)": [66, 66, 78, 78, 96, 96, 107, 107, 110, 110, 120, 120, 130, 130, 163, 163, 181, 181, 185, 185, 195, 195, 199, 199, 219, 219, 220, 220, 237, 237, 256, 256, 276, 276, 288, 288, 295, 295, 300, 300, 321, 321, 337, 337, 346, 346, 355, 355, 357, 357, 376, 376, 387, 387, 404, 404, 412, 412, 418, 418, 433, 433, 436, 436, 466, 466, 470, 470, 511, 511, 534, 534, 554, 554, 602, 602, 711, 711, 717, 717, 758, 758, 769, 769], "q = (0, 1/2, 1/2)": [68, 68, 75, 75, 80, 80, 102, 102, 137, 137, 141, 141, 148, 148, 157, 157, 197, 197, 199, 199, 203, 203, 211, 211, 226, 226, 230, 230, 242, 242, 261, 261, 273, 273, 278, 278, 290, 290, 298, 298, 310, 310, 324, 324, 363, 363, 363, 363, 366, 366, 369, 369, 380, 380, 400, 400, 409, 409, 420, 420, 447, 447, 452, 452, 466, 466, 474, 474, 506, 506, 554, 554, 562, 562, 600, 600, 707, 707, 707, 707, 753, 753, 761, 761], "q = (1/2, 1/2, 1/2)": [71, 71, 71, 71, 88, 88, 88, 88, 140, 140, 140, 140, 155, 155, 155, 155, 194, 194, 194, 194, 209, 209, 209, 209, 228, 228, 228, 228, 251, 251, 251, 251, 278, 278, 278, 278, 293, 293, 293, 293, 317, 317, 317, 317, 363, 363, 363, 363, 369, 369, 369, 369, 385, 385, 385, 385, 414, 414, 414, 414, 450, 450, 450, 450, 471, 471, 471, 471, 528, 528, 528, 528, 580, 580, 580, 580, 715, 715, 715, 715, 753, 753, 753, 753], "q = (1/2, 0, 1/2)": [74, 74, 86, 86, 90, 90, 103, 103, 107, 107, 123, 123, 126, 126, 166, 166, 180, 180, 185, 185, 188, 188, 211, 211, 214, 214, 219, 219, 246, 246, 248, 248, 277, 277, 288, 288, 297, 297, 299, 299, 326, 326, 342, 342, 346, 346, 349, 349, 357, 357, 377, 377, 387, 387, 394, 394, 413, 413, 418, 418, 434, 434, 436, 436, 468, 468, 470, 470, 508, 508, 535, 535, 574, 574, 581, 581, 714, 714, 726, 726, 758, 758, 763, 763], "q = (1/2, 1/2, 0)": [76, 76, 76, 76, 92, 92, 92, 92, 115, 115, 115, 115, 146, 146, 146, 146, 196, 196, 196, 196, 203, 203, 203, 203, 235, 235, 235, 235, 244, 244, 244, 244, 280, 280, 280, 280, 306, 306, 306, 306, 340, 340, 340, 340, 359, 359, 359, 359, 370, 370, 370, 370, 389, 389, 389, 389, 401, 401, 401, 401, 430, 430, 430, 430, 473, 473, 473, 473, 545, 545, 545, 545, 560, 560, 560, 560, 726, 726, 726, 726, 751, 751, 751, 751]}, "dispersion_cm-1": {"(ζ, 0, 0)": {"ζ = 0": [0, 0, 0, 47, 53, 82, 97, 110, 110, 113, 137, 141, 141, 145, 147, 162, 166, 175, 182, 183, 187, 203, 206, 209, 218, 228, 229, 229, 242, 244, 250, 264, 271, 271, 276, 284, 295, 299, 300, 320, 324, 326, 332, 348, 349, 358, 362, 364, 371, 373, 383, 383, 385, 385, 388, 400, 408, 409, 427, 428, 431, 432, 436, 442, 459, 466, 472, 477, 477, 526, 527, 540, 543, 557, 567, 601, 658, 701, 712, 753, 759, 761, 780, 818], "ζ = 1/4*": [16, 18, 37, 45, 47, 84, 94, 100, 110, 112, 140, 142, 143, 147, 147, 160, 168, 175, 177, 179, 190, 198, 209, 217, 221, 227, 227, 233, 237, 243, 252, 266, 269, 270, 275, 278, 296, 299, 303, 320, 324, 329, 332, 346, 349, 354, 362, 366, 373, 376, 378, 381, 382, 390, 391, 403, 406, 408, 427, 427, 430, 433, 436, 439, 458, 464, 472, 474, 498, 525, 526, 540, 543, 558, 564, 580, 673, 707, 708, 745, 754, 760, 791, 815], "ζ = 1/2": [30, 30, 35, 35, 75, 75, 89, 89, 110, 110, 144, 144, 145, 145, 154, 154, 172, 172, 174, 174, 194, 194, 218, 218, 224, 224, 227, 227, 241, 241, 258, 258, 270, 270, 274, 274, 297, 297, 311, 311, 329, 329, 338, 338, 351, 351, 367, 367, 371, 371, 381, 381, 386, 386, 399, 399, 408, 408, 428, 428, 431, 431, 435, 435, 461, 461, 473, 473, 525, 525, 532, 532, 546, 546, 563, 563, 693, 693, 725, 725, 757, 757, 805, 805]}, "(0, ζ, 0)": {"ζ = 0": [0, 0, 0, 47, 53, 82, 105, 110, 110, 113, 137, 141, 141, 144, 145, 162, 165, 175, 183, 186, 187, 195, 203, 206, 209, 229, 229, 230, 233, 244, 261, 264, 271, 271, 276, 284, 295, 299, 300, 320, 324, 326, 332, 349, 350, 358, 362, 362, 364, 377, 383, 383, 385, 388, 390, 393, 400, 409, 418, 427, 428, 431, 432, 459, 466, 472, 474, 477, 477, 527, 540, 543, 547, 557, 601, 658, 690, 701, 704, 712, 753, 759, 761, 780], "ζ = 1/4*": [31, 42, 60, 64, 80, 98, 103, 104, 106, 118, 120, 124, 137, 138, 166, 169, 175, 179, 189, 193, 197, 203, 204, 212, 217, 221, 228, 232, 243, 245, 257, 258, 260, 269, 279, 291, 298, 300, 303, 314, 337, 337, 344, 345, 348, 355, 355, 360, 363, 373, 383, 383, 385, 388, 395, 397, 398, 402, 405, 416, 419, 425, 454, 455, 464, 466, 473, 474, 490, 527, 542, 543, 547, 552, 613, 660, 672, 697, 719, 723, 748, 756, 760, 769], "ζ = 1/2": [65, 65, 82, 82, 94, 94, 99, 99, 107, 107, 118, 118, 143, 143, 150, 150, 190, 190, 199, 199, 200, 200, 212, 212, 226, 226, 232, 232, 252, 252, 259, 259, 263, 263, 281, 281, 301, 301, 307, 307, 343, 343, 345, 345, 357, 357, 357, 357, 361, 361, 378, 378, 385, 385, 391, 391, 400, 400, 405, 405, 430, 430, 440, 440, 464, 464, 473, 473, 516, 516, 545, 545, 545, 545, 638, 638, 681, 681, 736, 736, 745, 745, 757, 757]}, "(0, 0, ζ)": {"ζ = 0": [0, 0, 0, 47, 53, 82, 97, 110, 112, 113, 137, 141, 141, 144, 145, 162, 165, 182, 183, 183, 187, 195, 203, 206, 209, 228, 229, 230, 233, 242, 244, 271, 271, 276, 284, 292, 295, 300, 308, 320, 324, 327, 332, 348, 349, 358, 362, 362, 364, 373, 383, 383, 385, 385, 390, 400, 409, 418, 422, 427, 431, 432, 436, 439, 459, 466, 472, 474, 477, 522, 540, 543, 547, 547, 601, 608, 658, 701, 704, 753, 756, 761, 780, 789], "ζ = 1/4*": [32, 47, 63, 68, 75, 84, 97, 106, 108, 118, 126, 133, 134, 143, 155, 156, 174, 181, 186, 187, 188, 202, 210, 210, 212, 214, 221, 221, 231, 235, 244, 267, 271, 273, 282, 285, 287, 314, 317, 319, 325, 327, 339, 344, 346, 346, 352, 356, 360, 365, 377, 380, 383, 389, 398, 405, 406, 409, 416, 430, 432, 433, 435, 447, 464, 468, 471, 472, 488, 514, 532, 546, 551, 559, 597, 607, 676, 709, 710, 744, 752, 761, 771, 781], "ζ = 1/2": [66, 66, 78, 78, 96, 96, 107, 107, 110, 110, 120, 120, 130, 130, 163, 163, 181, 181, 185, 185, 195, 195, 199, 199, 219, 219, 220, 220, 237, 237, 256, 256, 276, 276, 288, 288, 295, 295, 300, 300, 321, 321, 337, 337, 346, 346, 355, 355, 357, 357, 376, 376, 387, 387, 404, 404, 412, 412, 418, 418, 433, 433, 436, 436, 466, 466, 470, 470, 511, 511, 534, 534, 554, 554, 602, 602, 711, 711, 717, 717, 758, 758, 769, 769]}}, "density_of_states": {"bin_width_cm-1": 50, "percent_of_modes": [1, 8, 8, 8, 12, 8, 9, 14, 8, 6, 5, 4, 1, 1, 4, 5, 0]}, "mean_frequency_cm-1": 344, "mean_frequency_by_element_cm-1": {"Li": 355, "U": 158, "O": 385}, "debye_temperature_of_the_mean_frequency_K": 659, "widest_gap_cm-1": 0, "zero_point_energy_meV_per_atom": 63.9, "vibrational_free_energy_meV_per_atom": {"50 K": 64, "100 K": 62, "200 K": 53, "298 K": 36, "600 K": -52, "1000 K": -224}, "vibrational_entropy_J_per_K_mol_atoms": {"50 K": 1.3, "100 K": 4.8, "200 K": 12.9, "298 K": 19.9, "600 K": 35.1, "1000 K": 47.3}, "isochoric_heat_capacity_J_per_K_mol_atoms": {"50 K": 2.8, "100 K": 7.8, "200 K": 15.6, "298 K": 19.5, "600 K": 23.3, "1000 K": 24.3}, "isochoric_specific_heat_at_298_K_J_per_g_K": 0.431, "mean_on_site_force_constant_N_per_m": {"Li": 61, "U": 658, "O": 171}, "rms_displacement_along_one_axis_at_298_K_Å": {"Li": 0.147, "U": 0.065, "O": 0.094}, "rms_displacement_along_one_axis_at_0_K_Å": {"Li": 0.094, "U": 0.027, "O": 0.06}, "rms_displacement_by_axis_at_298_K_Å": {"Li": {"a": 0.14, "b": 0.158, "c": 0.143}, "U": {"a": 0.067, "b": 0.062, "c": 0.065}, "O": {"a": 0.091, "b": 0.098, "c": 0.094}}}, "ground_state": {"method": "r²SCAN", "program": "dft", "energy_above_hull_meV_per_atom": 0, "magnetic_order": "none"}, "notes_on_the_results": {"notes": ["The zone's boundary is listed only where a wave doubles the cell. The softest mode there has 78% of its kinetic energy on U and 19% on O, and moves the atoms mostly along c.", "The spectrum has no gap wider than 6 cm⁻¹."]}, "run_times": {"this_property": ["r²SCAN single point, 157 runs: from 8 s (28 atoms, 128 k-points) to 4.4 min (112 atoms, 32 k-points) on 16 vCPUs, summing to 4.2 h.", "r²SCAN DFPT permittivity and Born charges with their ground state (28 atoms, 48 k-points, 192-point k-mesh for the field's response in a reduced basis): 3.8 min on 16 vCPUs (AMD EPYC).", "phonopy, phonon spectrum and thermal properties from given force constants (28 atoms): 5 s on 4 vCPUs (AMD EPYC).", "phonopy, phonon density of states from given force constants (28 atoms): 2 s on 4 vCPUs (AMD EPYC).", "phonopy, phonon dispersion from given force constants (28 atoms): 2 s on 4 vCPUs (AMD EPYC).", "Together these used 68 vCPU-hours."]}}